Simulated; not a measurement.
{"formula": "FrTcO4", "space_group": "I4_1/amd", "property": "electric field gradients and quadrupole couplings", "method": {"name": "r²SCAN", "program": "dft", "known_error": "In our tests on 74 crystals, 83 quadrupole couplings of various elements lay typically 10% from the measured ones, and within 25% four times in five, though small ones can be far off."}, "notes": ["The gradients are for atoms at rest. Vzz is the tensor's principal value of largest size. A coupling is the size of eQVzz/h, for the isotope's tabulated quadrupole moment Q (Stone, IAEA, INDC(NDS)-0833, 2021).", "We haven't compared a gradient at Fr with measurement, so the known error doesn't cover it.", "The values leave out spin–orbit coupling.", "The remaining notes are on the crystal's structure and ground state.", "Nearly all the compounds of Fr from which the hull is built are copies of like elements' compounds, so a missing competing phase is likelier than usual.", "The gap in r²SCAN is typically 20 to 30% too narrow, by our tests."], "structure": {"origin_choice": 2, "cell": {"a": 5.918, "c": 15.098}, "sites": [["Fr", "4a", 0, 0.75, 0.125], ["Tc", "4b", 0, 0.25, 0.375], ["O", "16h", 0, 0.0122, 0.3102]], "relaxed_in": "r²SCAN", "starting_structure": "a guess, made by putting other elements into another crystal's structure, with its cell estimated from like compounds, by learned potentials and a fit to DFT's volumes"}, "values": {"sites": {"Fr": {"Vzz_1e21_V_per_m2": -15.1, "asymmetry": 0.0}, "Tc": {"Vzz_1e21_V_per_m2": 0.83, "asymmetry": 0.0, "isotope": "99Tc", "quadrupole_coupling_size_MHz": 2.59, "highest_NQR_line_MHz": 0.432}, "O": {"Vzz_1e21_V_per_m2": 3.12, "asymmetry": 0.01, "Vzz_axis": "towards a neighbouring Tc", "isotope": "17O", "quadrupole_coupling_size_MHz": 1.93, "highest_NQR_line_MHz": 0.579}}}, "ground_state": {"method": "r²SCAN", "program": "dft", "energy_above_hull_meV_per_atom": 0, "magnetic_order": "none"}, "notes_on_the_results": {"notes": ["Among the atoms of O, Vzz lies along 4 different directions.", "By Löwdin's projections, O's p orbital along the axis of Vzz holds 1.49 electrons, and the two across it 1.63 each on average. These counts move charge from anions to cations, so they compare only between sites with like neighbours, and to about 0.03 electron. In our tests an imbalance of under 0.2 electron followed the gradient poorly.", "The remaining notes are on the crystal's structure and ground state.", "The crystal's relaxation began in space group I4_1/a with 12 atoms in the primitive cell, and ended within 0.03 Å of the higher symmetry of space group I4_1/amd."]}, "run_times": {"this_property": ["r²SCAN single point with electric field gradients (12 atoms, 147 k-points): 17 s on 4 vCPUs (Intel Xeon).", "r²SCAN single point (12 atoms, 147 k-points): 39 s on 4 vCPUs (Intel Xeon).", "Together these used 3.7 vCPU-minutes."]}}